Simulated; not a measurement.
{"step": "NCHCHN* → CHCHN* + N*", "face": "NiAl(110)", "about": "Part of a network of reactions for the thermal atomic layer deposition of NiAl on itself. The slab was cut from the crystal at rev-vdW-DF2's lattice (a = 2.881 Å), and is 6.2 Å thick, with its lowest 50% of atoms held and Al and Ni outermost. In rev-vdW-DF2 it had the lowest surface energy of 8 endings of 5 low-index faces that aren't polar, each in its smallest cell, at chemical potentials midway between those of the film's equilibria with its two neighbouring solids. In rev-vdW-DF2's tests of this slab with Cl, CO and an adatom, a finer k-mesh than the energies' moved an energy of adsorption by up to 0.02 eV (1.2%), a wider cell (where the site was the same) by 0.01 eV (1.1%), and more held layers by 0.04 eV (2.9%), where the percentages are of those energies' mean size.", "method": "Plane-wave PAW DFT in our DFT code. rev-vdW-DF2 made the structures and vibrations, from starts that learned potentials proposed, and r²SCAN+rVV10, optB88-vdW and RPBE are single points on those structures. optB88-vdW is close kin to rev-vdW-DF2, so their agreement shows little, and RPBE has no dispersion, so it binds large fragments too weakly. A star marks what is adsorbed. Each fragment is alone in its cell on a clean face, where a film that grows is crowded and rough. Energies are electronic, with no zero-point energy unless they say so. The slab is Al32Ni32, with its lowest 32 atoms held, in a cell of 0.94 nm² by 22.5 Å, with a dipole correction. Its k-mesh is 2×2 shifted for structures and 3×3 for energies, which are extrapolated from a Gaussian smearing of 0.2 eV. Each energy had a search for lower electronic states. rev-vdW-DF2's also tested for a magnet, and the other methods have spin only where it found one. Wavenumbers are with the slab held still, so by the reduced mass the stretch of a bond to one of its atoms is too low, by up to about half where that atom is much the lighter. Reactants and products are each at their lowest found, and apart, from runs that aren't among those timed here. Atoms count as bonded within 1.22 times the sum of their covalent radii plus 0.1 Å, and hollows of different stacking aren't told apart.", "search": "The learned potential PET-MAD began 18 scans and 40 guesses with the bonds half made, and refined the lowest, which it also tried at 24 other places. Another learned potential climbed from 32 copies of the lowest tops. DFT tried 2 of the lowest paths, and a lower one may exist. Moves between sites and conformers are taken to be faster than the step. One calculator jumped between all these structures, which is the likely cause of any warning on its trajectory's energy.", "known_errors": ["Against 15 barriers of small molecules on Ru, Rh, Ir and NiAl, derived from measurements (three are those of functionals that match molecular beams, one of them RPBE), the mean absolute error was 0.41 eV (46% of the mean size) in rev-vdW-DF2, 0.50 (55%) in r²SCAN+rVV10, 0.35 (39%) in optB88-vdW and 0.16 (18%) in RPBE. On average rev-vdW-DF2 put the 7 from the gas 0.56 eV (77%) too low, the 5 splittings on the surface 0.29 eV (31%) too low and the 3 recombinations 0.28 eV (22%) too high. In rev-vdW-DF2, 29 differences between them of over 0.2 eV (0.87 on average) were 58% off, and 86% had the right sign. So rev-vdW-DF2 missed our pass mark (0.2 eV and 25%, with differences under 50% off and 85% right in sign). RPBE met it. Trends between faces are barely tested. No measured case had a halogen, a precursor or a large ligand, or was on Mo or a silicide.", "A random 162 steps were searched again on PET-MAD alone, about three times as hard and from another seed. In rev-vdW-DF2 its top was over 0.1 eV lower (about 14% of a typical barrier) in 24, and that much higher in 11. Only 10 of the lower ones were converged saddles that lead to the products, and those were at most 0.5 eV lower.", "As a test of the program alone, VASP made r²SCAN+rVV10 single points on the same structures for 1099 steps of smaller fragments without spin. Its barriers differed from our DFT code's by a mean 0.004 eV (0.6% of their mean size), and by at most 0.03."], "outcome": "The top is a saddle that was converged on DFT's forces, with a negative curvature along its mode. DFT relaxations from its two sides gave the structures before and after it. Those could stop at 0.05 eV/Å, so either may be a shelf and no true minimum.", "top_above_the_reactants_eV": {"rev-vdW-DF2": 1.79, "r²SCAN+rVV10": 1.8, "optB88-vdW": 1.82, "RPBE": 1.95, "range": "0.16 eV, 9% of their mean size (0.03 eV without RPBE)"}, "reaction_energy_eV": {"rev-vdW-DF2": 0.5, "r²SCAN+rVV10": 0.3, "optB88-vdW": 0.57, "RPBE": 0.69, "range": "0.39 eV, 76% of their mean size (0.27 eV without RPBE)", "signs": "agree"}, "rates": {"about": "By transition-state theory, at kT/h over the highest in free energy of the top and the two sides, with no tunnelling, diffusion or count of equivalent paths. Where two fragments meet, a constant is per site, and is to be multiplied by both coverages. The adsorbate's atoms vibrate harmonically on a rigid slab, with imaginary modes and those under 50 cm⁻¹ raised to that, which understates the entropy of what is loosely bound.", "°C": [200, 300, 400], "forward": {"rev-vdW-DF2_zero_point_change_to_the_top_eV": -0.08, "rev-vdW-DF2_prefactor_over_the_top_at_300_°C_per_s": "4.2e+12", "log10_rate_constant_per_s": {"rev-vdW-DF2": [-5.6, -2.4, -0.1], "r²SCAN+rVV10": [-5.7, -2.4, -0.2], "optB88-vdW": [-5.9, -2.7, -0.3], "RPBE": [-7.3, -3.8, -1.3], "range": [1.7, 1.4, 1.2], "range_without_RPBE": [0.3, 0.3, 0.2]}}, "backward": {"rev-vdW-DF2_zero_point_change_to_the_top_eV": -0.02, "rev-vdW-DF2_prefactor_over_the_top_at_300_°C_per_s": "5.1e+12", "log10_rate_constant_per_s": {"rev-vdW-DF2": [-0.8, 1.5, 3.2], "r²SCAN+rVV10": [-3.0, -0.3, 1.7], "optB88-vdW": [-0.4, 1.9, 3.5], "RPBE": [-0.5, 1.8, 3.5], "range": [2.6, 2.2, 1.8], "range_without_RPBE": [2.6, 2.2, 1.8]}}}, "in_rev-vdW-DF2": {"apart": {"NCHCHN*": "N to 2 Al and 1 Ni (×2)", "CHCHN*": "C to 1 Al and 2 Ni; C to 1 Ni; N to 2 Al and 1 Ni", "N*": "N to 3 Al and 2 Ni"}, "along_the_path": {"before": {"eV_against_the_top_on_the_structures_mesh": -1.75, "parting_N1–C2_Å": 1.36, "bonded": "N to 2 Al and 1 Ni (×2); C to 1 Ni (×2)"}, "top": {"eV_against_the_top_on_the_structures_mesh": 0.0, "parting_N1–C2_Å": 2.13, "bonded": "N to 2 Al and 1 Ni (×2); C to 1 Al and 1 Ni; C to 1 Ni"}, "after": {"eV_against_the_top_on_the_structures_mesh": -0.84, "parting_N1–C2_Å": 3.2, "bonded": "N to 2 Al and 3 Ni; C to 1 Al and 2 Ni; C to 1 Ni; N to 2 Al and 1 Ni"}}, "at_the_top": {"bonds_to_the_slab_Å": {"N1–Al(s)": [1.87, 1.88], "N1–Ni(s)": [1.9], "C2–Ni(s)": [1.97], "C2–Al(s)": [2.29], "C4–Ni(s)": [2.13], "N6–Al(s)": [1.92, 1.94], "N6–Ni(s)": [1.96]}, "own_bonds_Å": {"C2–H3": 1.1, "C2–C4": 1.45, "C4–H5": 1.1, "C4–N6": 1.36}, "bader_charge_e": -3.21, "bader_charges_e": {"N1": -1.61, "C2": -0.44, "H3": 0.06, "C4": 0.38, "H5": 0.06, "N6": -1.66}, "work_function_eV": {"clean": 4.89, "with_it": 4.55}, "d_band_centre_of_the_bonded_atoms_when_clean_eV": -1.53, "largest_move_of_a_slab_atom_Å": 0.27, "wavenumbers_cm-1": "356i 255 271 358 409 428 434 491 605 676 698 830 990 1141 1208 1314 2976 2997", "structure_Å": "N1 0.00 0.00 1.06; C2 -2.07 0.19 1.55; H3 -2.15 0.82 2.44; C4 -2.41 -1.21 1.75; H5 -3.08 -1.45 2.59; N6 -1.78 -2.23 1.10; Al(s) -0.19 -1.65 0.21; Al(s) 1.40 0.86 0.15; Ni(s) -1.21 0.93 -0.07; Al(s) -3.67 0.86 0.07; Ni(s) -3.08 -1.60 -0.23; Al(s) -2.00 -3.91 0.15"}}, "run_times": ["a search for a fragment's poses with the learned potential PET-MAD (70 atoms): 395 s on 16 vCPUs (AMD EPYC).", "a search for a step's saddles with the learned potential PET-MAD (70 atoms): 1,112 s on 16 vCPUs (AMD EPYC).", "rev-vdW-DF2 search for a saddle and its ends in our DFT code, with the learned potential PET-MAD choosing the steps (70 atoms): 513 s on 16 vCPUs (AMD EPYC).", "rev-vdW-DF2 relaxation of a slab in our DFT code (64 atoms): 23 s on 16 vCPUs (AMD EPYC).", "rev-vdW-DF2 single point on a slab in our DFT code, with a search for lower electronic states, 3 runs (64 to 70 atoms): 11 to 208 s each on 16 vCPUs (AMD EPYC).", "r²SCAN+rVV10 single point on a slab in our DFT code, with a search for lower electronic states, 2 runs (64 to 70 atoms): 71 to 125 s each on 16 vCPUs (AMD EPYC).", "optB88-vdW single point on a slab in our DFT code, with a search for lower electronic states, 2 runs (64 to 70 atoms): 18 to 38 s each on 16 vCPUs (AMD EPYC).", "RPBE single point on a slab in our DFT code, with a search for lower electronic states, 2 runs (64 to 70 atoms): 17 to 32 s each on 16 vCPUs (AMD EPYC).", "searches for saddles and their ends with a learned potential, and not DFT (70 atoms): 20 s on one shared H100.", "rev-vdW-DF2 force constants of an adsorbate by finite differences in our DFT code (70 atoms): 413 s on 16 vCPUs (AMD EPYC)."]}